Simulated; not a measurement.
{"formula": "CsRb2CrF6", "space_group": "P-1", "property": "band gap", "method": {"name": "HSE06, without phonons or spin–orbit coupling", "program": "dft", "known_error": "In our tests on 44 magnetic insulators of 3d metals, HSE06 missed the measured gap, mostly an edge of absorption, by 0.7 eV on average, and was usually too wide."}, "notes": ["The least direct gap is taken within one spin.", "Excitations within a partly filled d shell can absorb light far below this gap.", "Coordinates of k are in the reciprocal axes of the conventional cell.", "The remaining notes are on the crystal's structure and ground state.", "r²SCAN+U can choose the wrong magnetic order, or give one to a crystal that really has none."], "caution": "The crystal's structure or ground state is in some doubt; see the notes after the results.", "structure": {"cell": {"a": 6.204, "b": 6.449, "c": 6.498, "alpha": 63.48, "beta": 62.9, "gamma": 62.19}, "sites": [["Cs", "1a", 0, 0, 0], ["Rb", "2i", 0.2467, 0.2593, 0.2716], ["Cr", "1h", 0.5, 0.5, 0.5], ["F", "2i", 0.2257, 0.366, 0.6572], ["F", "2i", 0.2696, 0.7893, 0.6016], ["F", "2i", 0.4121, 0.6505, 0.2052]], "relaxed_in": "r²SCAN+U (U = 1 eV on Cr)", "starting_structure": "a calculated one from the Alexandria database"}, "values": {"band_gap_eV": 5.95, "gap_type": "indirect, but nearly direct", "valence_top_at": "zone-boundary point k = (0.5, 0.5, 0.5)", "conduction_bottom_at": "zone-boundary point k = (0.5, 0.5, 0)", "least_direct_gap_eV": 5.98, "least_direct_gap_at": "zone-boundary point k = (0.5, 0.5, 0)", "sizes_of_the_largest_moments_within_atomic_spheres_μB": {"Cr": 2.44}}, "ground_state": {"method": "r²SCAN+U", "program": "dft", "energy_above_hull_meV_per_atom": 36, "band_gap_eV": 4.2, "magnetic_order": "ferromagnetic", "kind_of_order_is_decided_in_this_method": false}, "notes_on_the_results": {"notes": ["Both edges belong to the majority spin.", "The remaining notes are on the crystal's structure and ground state.", "The magnetic order is undecided, since the lowest states are too close to rank with confidence.", "The gap depends on the order: in r²SCAN+U and on the same k-points, another state, with opposed spins and no net moment, has a gap that is 0.09 eV wider."]}, "run_times": {"this_property": ["HSE06 single point with band energies (10 atoms, 3×3×3 k-mesh, bands at 8 k-points, spin-polarised): 17 s on 16 vCPUs (Intel Xeon)."]}}